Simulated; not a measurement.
{"formula": "NaGeBr3", "space_group": "R3c", "property": "electric field gradients and quadrupole couplings", "method": {"name": "r²SCAN+rVV10", "program": "dft", "known_error": "In our tests on 74 crystals, 83 quadrupole couplings of various elements lay typically 10% from the measured ones, and within 25% four times in five, though small ones can be far off."}, "notes": ["The gradients are for atoms at rest. Vzz is the tensor's principal value of largest size. A coupling is the size of eQVzz/h, for the isotope's tabulated quadrupole moment Q (Stone, IAEA, INDC(NDS)-0833, 2021).", "The remaining notes are on the crystal's structure and ground state.", "The gap of a halide in r²SCAN+rVV10 is typically 25 to 35% too narrow, by our tests."], "caution": "The crystal's structure or ground state is in some doubt; see the notes after the results.", "values": {"sites": {"Na": {"Vzz_1e21_V_per_m2": -0.05, "asymmetry": 0.0, "isotope": "23Na", "quadrupole_coupling_size_MHz": 0.127, "highest_NQR_line_MHz": 0.063}, "Ge": {"Vzz_1e21_V_per_m2": -2.23, "asymmetry": 0.0, "isotope": "73Ge", "quadrupole_coupling_size_MHz": 10.6, "highest_NQR_line_MHz": 1.76}, "Br": {"Vzz_1e21_V_per_m2": 26.0, "asymmetry": 0.23, "Vzz_axis": "towards a neighbouring Ge", "isotope": "79Br", "quadrupole_coupling_size_MHz": 194, "highest_NQR_line_MHz": 97.9}}}, "structure": {"cell": {"a": 7.044, "c": 20.654}, "sites": [["Na", "6a", 0, 0, 0], ["Ge", "6a", 0, 0, 0.1947], ["Br", "18b", 0.0095, 0.3571, 0.4228]], "relaxed_in": "r²SCAN+rVV10", "starting_structure": "a calculated one from the Alexandria database"}, "ground_state": {"method": "r²SCAN+rVV10", "program": "dft", "energy_above_hull_meV_per_atom": 19, "magnetic_order": "none"}, "notes_on_the_results": {"notes": ["By Löwdin's projections, Br's p orbital along the axis of Vzz holds 1.61 electrons, and the two across it 1.91 each on average. These counts move charge from anions to cations, so they compare only between sites with like neighbours, and to about 0.03 electron. In our tests such counts followed large changes of a gradient, but not always those of about 10%.", "The remaining notes are on the crystal's structure and ground state.", "Another structure of this formula, one built by analogy with a form of RbGeBr₃, in space group Pna2_1, lies 12 meV per atom below the crystal."]}, "run_times": {"this_property": ["r²SCAN+rVV10 single point with electric field gradients (10 atoms, 162 k-points): 36 s on 4 vCPUs (Intel Xeon).", "r²SCAN+rVV10 single point (10 atoms, 162 k-points): 49 s on 4 vCPUs (Intel Xeon).", "Together these used 5.7 vCPU-minutes."]}}